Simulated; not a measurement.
{"formula": "Li4Ni3Fe3Sn2O16", "space_group": "Cm", "property": "Bader charges", "method": {"name": "r²SCAN+U (U = 2.4 eV on Ni and 2.5 eV on Fe), with Bader's analysis of the density", "program": "our DFT code", "known_error": "In our tests on over 100 crystals, our DFT code's and VASP's mean charges of an element differed by 0.01 e in the median, and by about 0.3 e at most, in perchlorates, where our DFT code's match a calculation with all the electrons."}, "notes": ["Sites are numbered by element in the order of the structure's list, and are given only where an element's atoms differ by 0.05 e or more.", "A Bader charge is not an oxidation state: in a salt it's usually smaller, and in an alloy it also counts how the atoms share the space.", "Our own script averages the atoms' charges, and gives any maximum of the density on a bond between two like atoms of a non-metal or metalloid to those atoms.", "The values leave out spin–orbit coupling.", "The remaining notes are on the crystal's structure and ground state.", "In our tests on oxides, the gap in r²SCAN with a U missed measured ones by 0.5 eV on average, and was about as often too wide as too narrow.", "r²SCAN+U can choose the wrong magnetic order, or give one to a crystal that really has none."], "structure": {"cell": {"a": 10.268, "b": 5.762, "c": 9.555, "beta": 90.43}, "sites": [["Li", "2a", 0, 0, 0], ["Li", "2a", 0.011, 0, 0.5021], ["Li", "2a", 0.3567, 0, 0.405], ["Li", "2a", 0.6679, 0, 0.9005], ["Ni", "2a", 0.8377, 0, 0.2207], ["Ni", "4b", 0.4243, 0.2471, 0.7207], ["Fe", "2a", 0.179, 0, 0.722], ["Fe", "4b", 0.0921, 0.2532, 0.2213], ["Sn", "2a", 0.3335, 0, 0.9963], ["Sn", "2a", 0.686, 0, 0.4989], ["O", "2a", -0.003, 0, 0.3156], ["O", "2a", 0.1636, 0, 0.1015], ["O", "2a", 0.3557, 0, 0.6177], ["O", "2a", 0.4852, 0, 0.8474], ["O", "2a", 0.5336, 0, 0.3547], ["O", "2a", 0.6827, 0, 0.1132], ["O", "2a", 0.8582, 0, 0.6049], ["O", "2a", 0.997, 0, 0.8139], ["O", "4b", 0.1029, 0.2324, 0.6069], ["O", "4b", 0.2617, 0.2785, 0.3397], ["O", "4b", 0.2551, 0.2211, 0.8403], ["O", "4b", 0.4199, 0.2638, 0.1082]], "relaxed_in": "r²SCAN+U (U = 2.4 eV on Ni and 2.5 eV on Fe)", "starting_structure": "a calculated one from the Materials Project"}, "values": {"mean_charges_e": {"Li": 0.89, "Ni": 1.49, "Fe": 1.94, "Sn": 2.56, "O": -1.19}, "charges_of_unlike_sites_e": {"Ni1": 1.55, "Ni2": 1.47, "Fe1": 1.97, "Fe2": 1.92, "O1": -1.18, "O2": -1.33, "O3": -1.06, "O4": -1.16, "O5": -1.32, "O6": -1.16, "O7": -1.19, "O8": -1.09, "O9": -1.22, "O10": -1.15, "O11": -1.17, "O12": -1.21}, "mean_basin_volumes_Å3": {"Li": 2.9, "Ni": 7.4, "Fe": 7.3, "Sn": 10.2, "O": 12.9}}, "ground_state": {"method": "r²SCAN+U", "program": "our DFT code", "energy_above_hull_meV_per_atom": 50, "magnetic_order": "ferrimagnetic"}, "run_times": {"this_property": ["Our DFT code, r²SCAN+U single point with Bader charges (28 atoms, 160 k-points, spin-polarised): 2.8 min on 16 vCPUs (Intel Xeon)."]}}